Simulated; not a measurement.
{"formula": "BaPbF6", "space_group": "R-3", "property": "point defect", "of": {"defect": "F vacancy"}, "method": {"name": "r²SCAN supercell at one k-point, searched from several starting structures in PBEsol, corrected for its size, and set against HSE06's band edges", "program": "VASP 6.6.1, with our DFT code for the band edges and the permittivity, and pydefect 0.10.1 for the correction", "known_error": "Seven anion vacancies' levels were 0.6 eV from measured ones on average; formation energies were 0.5 eV off for Schottky and Frenkel pairs, nearly all in halides, and a like calculation of neutral oxygen vacancies was 0.8 eV off."}, "notes": ["Charges from +1 to −1 were calculated, in a supercell of 64 atoms whose images lie 10.0 Å apart. There, at one mean-value k-point, away from Γ, VASP relaxed five defect structures with PBEsol, and then, with r²SCAN, the best at each charge that the defect held. A relaxation stops, often at its first step in the second functional, once it is predicted to gain under 4 meV more in the first or 8 meV in the second, and that gain is counted. One that runs out of steps may have up to 50 meV left. The size correction (after Kumagai and Oba) uses a static permittivity of 9.2 to 9.9 by axis.", "The remaining notes are on the crystal's structure and ground state.", "The gap of a halide in r²SCAN is typically 25 to 35% too narrow, by our tests."], "caution": "Some of these results are doubtful; see the notes after them.", "structure": {"cell": {"a": 7.449, "c": 7.517}, "sites": [["Ba", "3a", 0, 0, 0], ["Pb", "3b", 0, 0, 0.5], ["F", "18f", 0.059, 0.2379, 0.6768]], "relaxed_in": "r²SCAN", "starting_structure": "a calculated one from the Materials Cloud three-dimensional crystals database, as copied in the data set Massive Atomic Diversity"}, "values": {"host_band_gap_eV": 5.36, "stable_charges": [1, 0, -1], "transition_levels": [{"charges": "+1/0", "above_valence_band_eV": 3.75, "below_conduction_band_eV": 1.62}, {"charges": "0/-1", "above_valence_band_eV": 3.97, "below_conduction_band_eV": 1.39}], "formation_energy_with_fermi_level_at_valence_band_top_eV": {"+1": -2.09, "0": 1.66, "-1": 5.63}, "formation_energy_with_fermi_level_in_mid_gap_eV": 0.6, "growth_for_these_energies": {"favours_the_defect": "most", "chemical_potentials_from_elements_at_0_K_eV": {"F": -1.49}, "in_equilibrium_with": ["solid Ba₂PbF₈ (structure by analogy)", "solid Pb₃F₈ (structure by analogy)"]}, "opposite_growth": {"chemical_potentials_from_elements_at_0_K_eV": {"F": -1.09}, "in_equilibrium_with": ["F₂ gas at 1000 K and 1 bar"], "adds_to_formation_energy_eV": 0.4}, "unpaired_electrons": {"+1": 0, "0": 1, "-1": 0}, "capture_of_a_carrier": {"charge_before": 0, "captures": "hole", "zero_phonon_line_eV": 3.74, "relaxation_energy_eV": 1.78, "mean_phonon_energy_meV": 40, "huang_rhys_factor": null, "classical_barrier_to_nonradiative_capture_eV": 0.55, "emission_peak_if_radiative_eV": 1.97, "emission_width_at_300_K_eV": 0.78}}, "ground_state": {"method": "r²SCAN", "program": "our DFT code", "energy_above_hull_meV_per_atom": 0, "magnetic_order": "none"}, "notes_on_the_results": {"notes": ["Aligned by the mean electrostatic potential, HSE06's valence-band top lies 0.98 eV below r²SCAN's, and its conduction-band bottom 0.37 eV above r²SCAN's, whose gap is 4.01 eV with the supercell's settings. These values leave out spin–orbit coupling, which widens the ground state's gap by 0.02 eV. Unless it is said below, a deep level stays put while those edges move, so its depth changes by that edge's shift.", "At a charge of +1, its nearest Pb (at first 2.08 Å away) moves about 0.5 Å outwards. At a charge of 0, with one unpaired electron and 93% of the atoms' spin on one Pb and four F, its nearest Pb (at first 2.08 Å away) moves about 0.05 Å inwards. At a charge of −1, its nearest Pb (at first 2.08 Å away) moves about 0.35 Å inwards.", "At a charge of 0 the defect can capture a hole from the valence-band top, which frees 3.74 eV. The atoms then move, by 11.9 amu^½ Å in mass-weighted distance, and give 1.78 eV to phonons, so the emission peaks at 1.97 eV. Of that relaxation, 0.54 eV is the correction for the cell's size, mostly for the ions' polarisation beyond it. The motion and its forces are only those within the cell. By the forces that set off that motion, the phonons' mean energy is 40 meV, and so the Huang–Rhys factor is 45. That makes the band 0.63 eV wide at half its height in the cold, and 0.78 eV at 300 K. The two states' parabolas cross 0.55 eV up, which is the classical barrier to capture without light. Any error in HSE06's gap passes into these energies. Stiff modes rule the phonons' mean energy, and far softer ones the atoms' motion, so that Huang–Rhys factor can't be trusted. The hole is taken from its band's edge, though by this method it first traps itself in this crystal, by 1.52 eV, which would lower the zero-phonon line by as much. In our tests in GaN, this method's emission peaks were 0.15 to 0.9 eV too low.", "F₂ is taken as no richer than at 1000 K and 1 bar, and all else is at 0 K. With the Fermi level less than 2.09 eV above the valence-band top its energy is below zero, so it would form until it had pushed the Fermi level back.", "The charge 0 is stable by only 0.11 eV, which is within this method's error, so it may not be stable at all. In such a compound of Pb, HSE06's gap may be too wide as well as too narrow, and the levels' depths err with it. The edges' error also passes into the formation energies of charged states, and of those with a shallow or localised carrier."]}, "run_times": {"this_property": ["Our DFT code, r²SCAN single point (8 atoms, 81 k-points): 6 s on 4 vCPUs (AMD EPYC).", "Our DFT code, HSE06 single point with band energies (8 atoms, 54 k-points, bands at 2 k-points): 19 s on 16 vCPUs (AMD EPYC).", "Our DFT code, r²SCAN single point with band energies (8 atoms, 160 k-points, bands at 4 k-points): 8 s on 4 vCPUs (AMD EPYC).", "Our DFT code, r²SCAN DFPT Γ-point phonons, permittivity and Born charges with their ground state (8 atoms, 81 k-points, further k-points of its own for the field's response): 16 s on 16 vCPUs (AMD EPYC).", "pydefect, finite-size charge corrections, 6 runs: 2 to 3 s each on 4 vCPUs (AMD EPYC), summing to 17 s.", "Its runs, timed or not, include those on the perfect crystal, and any on an element, but not those behind its hull of competing phases."]}}